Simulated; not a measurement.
{"formula": "Ba5Bi2O9(O2)", "space_group": "C2", "property": "band gap under pressure", "method": {"name": "r²SCAN, from cells of slightly less and more volume with the shape and atoms relaxed, at 0 K", "program": "dft", "known_error": "In our tests of r²SCAN on nine mostly stiff crystals without moments, the gap's dE/d ln V was on average 1.0 eV from the measured one and its dE/dP 7 meV per GPa, though a soft crystal's error per GPa can be many times that."}, "notes": ["The slopes leave out spin–orbit coupling, which can change them.", "The remaining notes are on the crystal's structure and ground state.", "The gap in r²SCAN is typically 20 to 30% too narrow, by our tests."], "caution": "Some of these results are doubtful; see the notes after them.", "structure": {"cell": {"a": 6.207, "b": 10.704, "c": 18.753, "beta": 93.01}, "sites": [["Ba", "2a", 0, 0, 0], ["Ba", "2b", 0, 0.3179, 0.5], ["Ba", "4c", 0.002, 0.6572, 0.617], ["Ba", "4c", 0.0019, 0.6565, 0.1172], ["Ba", "4c", 0.0081, 0.3168, 0.727], ["Ba", "4c", 0.0135, 0.9897, 0.2267], ["Bi", "4c", 0.0183, 0.3265, 0.9196], ["Bi", "4c", 0.0157, 0.9897, 0.4196], ["O", "2a", 0, 0.478, 0], ["O", "2b", 0, 0.8367, 0.5], ["O", "4c", 0.039, 0.1608, 0.3733], ["O", "4c", 0.0454, 0.1582, 0.8701], ["O", "4c", 0.0886, 0.7074, 0.2512], ["O", "4c", 0.1194, 0.6368, 0.7516], ["O", "4c", 0.1925, 0.4107, 0.1524], ["O", "4c", 0.206, 0.9146, 0.652], ["O", "4c", 0.2189, 0.4135, 0.6236], ["O", "4c", 0.2127, 0.9045, 0.1204], ["O", "4c", 0.2255, 0.0591, 0.5104], ["O", "4c", 0.2237, 0.2547, 0.0118]], "relaxed_in": "r²SCAN", "starting_structure": "a guess, made by putting other elements into another crystal's structure, and relaxing or resizing it with learned potentials"}, "values": {"gap_slope_with_pressure_meV_per_GPa": 61.8, "gap_slope_with_log_volume_eV": -4.0, "least_direct_gap_slope_with_log_volume_eV": -4.0, "hydrostatic_bulk_modulus_GPa": 64.7}, "ground_state": {"method": "r²SCAN", "program": "dft", "energy_above_hull_meV_per_atom": 5, "band_gap_eV": 1.62, "band_gap_with_spin_orbit_eV": 1.65, "magnetic_order": "none"}, "notes_on_the_results": {"notes": ["With 2% less and more volume (steps of 0.02 in ln V), and the shape and atoms relaxed, the pressure changes by +1.36 and −1.23 GPa, which is a bulk modulus of 64.7 GPa. Each 1% of volume changes a by 0.44%, b by 0.41% and c by 0.16%, and the angles too.", "The r²SCAN gap changes by +81 meV when squeezed and by −78 meV when stretched, so dE/d ln V is −4.00 eV and dE/dP is 61.8 meV per GPa.", "The gap stays direct, so the least direct gap has nearly the same slope.", "Its elastic constants didn't settle whether the structure is mechanically stable, and these results are for it with its symmetry kept."]}, "run_times": {"this_property": ["r²SCAN relaxation in a fixed cell, 9 runs (36 atoms, 64 k-points): from 83 s (4 steps) to 3.9 min (6 steps) on 16 vCPUs, summing to 19 min.", "r²SCAN single point with band energies, 3 runs (36 atoms, 24 k-points, bands at 24 k-points): 28 to 29 s each on 16 vCPUs (AMD EPYC), summing to 85 s.", "Together these used 5.3 vCPU-hours."]}}